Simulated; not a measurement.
{"formula": "C16H15Br3S2", "space_group": "P-1", "property": "refractive index and optical absorption", "method": {"name": "r²SCAN+rVV10 by independent particles, moved to HSE06's gap, without excitons, local fields, phonons or spin–orbit coupling", "program": "dft", "known_error": "In our tests on three crystals of molecules or rare-gas atoms the refractive index was 6 to 9% too high, partly because their relaxed cells are denser than the measured ones."}, "notes": ["Local fields, which are strong in a molecule or a molecular ion, would lower the index most along its bonds, and can halve the birefringence.", "The onsets rest on HSE06's gap, which is too narrow in such crystals, and leave out excitons, which lower a real edge and so take back much of that error, or reverse it. In our two tests, that gap lay 0.3 and 0.4 eV above the measured edge of absorption.", "Coordinates of k are in the reciprocal axes of the conventional cell.", "The remaining notes are on the crystal's structure and ground state.", "In a crystal of molecules, the gap in r²SCAN+rVV10 was typically 35 to 45% narrower than by G₀W₀ in our tests."], "values": {"refractive_index_at_long_wavelengths": 1.89, "electronic_permittivity": 3.59, "refractive_index_at_589_nm": 1.98, "refractive_index_at_589_nm_by_polarisation": {"at 25° from a": 1.62, "at 24° from b": 2.02, "at 46° from c": 2.25}, "birefringence_at_long_wavelengths": 0.495, "birefringence_at_589_nm": 0.625, "abbe_number": 12, "onset_of_direct_absorption_at_1_per_μm_eV": 3.41, "onset_above_band_gap_eV": 0.0, "onset_of_direct_absorption_at_10_per_μm_eV": 3.45, "direct_absorption_at_589_nm_per_μm": 0, "efficiency_of_an_ideal_solar_cell_0.5_μm_thick_by_direct_absorption_percent": 1.7}, "structure": {"cell": {"a": 7.705, "b": 10.519, "c": 10.696, "alpha": 91.45, "beta": 105.47, "gamma": 90.57}, "sites": [["C", "2i", 0.026, 0.4785, 0.2591], ["C", "2i", 0.053, 0.7276, 0.8695], ["C", "2i", 0.0615, 0.6869, 0.3458], ["C", "2i", 0.0493, 0.2949, 0.775], ["C", "2i", 0.0502, 0.3468, 0.2492], ["C", "2i", 0.1094, 0.5566, 0.3682], ["C", "2i", 0.1678, 0.2892, 0.3533], ["C", "2i", 0.2336, 0.7799, 0.8564], ["C", "2i", 0.2164, 0.1518, 0.3482], ["C", "2i", 0.2252, 0.4974, 0.4755], ["C", "2i", 0.2512, 0.3656, 0.4629], ["C", "2i", 0.3372, 0.853, 0.9782], ["C", "2i", 0.3262, 0.5494, 0.5981], ["C", "2i", 0.3732, 0.1333, 0.2865], ["C", "2i", 0.4247, 0.4594, 0.6732], ["C", "2i", 0.4385, -0.0028, 0.2946], ["H", "2i", 0.027, 0.1935, 0.1093], ["H", "2i", 0.0785, 0.6675, 0.9545], ["H", "2i", 0.1007, 0.0935, 0.295], ["H", "2i", 0.209, 0.8406, 0.7718], ["H", "2i", 0.2567, 0.9297, 1.0038], ["H", "2i", 0.2545, 0.1154, 0.4467], ["H", "2i", 0.3146, 0.7008, 0.8366], ["H", "2i", 0.3245, 0.6475, 0.6291], ["H", "2i", 0.3733, 0.7908, 0.0611], ["H", "2i", 0.3315, 0.1627, 0.1853], ["H", "2i", 0.3295, 0.93, 0.2493], ["H", "2i", 0.4617, 0.8948, 0.966], ["H", "2i", 0.4536, 1.0161, 0.7529], ["H", "2i", 0.4898, 0.9706, 0.3957], ["H", "2i", 0.4837, 0.1979, 0.3361], ["S", "2i", 0.104, 0.434, 0.866], ["S", "2i", 0.401, 0.3092, 0.6014], ["Br", "2i", 0.1352, 0.823, 0.4662], ["Br", "2i", 0.1445, 0.1424, 0.8455], ["Br", "2i", 0.4241, 0.5144, 0.1593]], "relaxed_in": "r²SCAN+rVV10", "starting_structure": "a measured one from the Crystallography Open Database"}, "ground_state": {"method": "r²SCAN+rVV10", "program": "dft", "energy_above_hull_meV_per_atom": 137, "magnetic_order": "none"}, "notes_on_the_results": {"notes": ["Every transition is moved up by 0.62 eV, which makes the least direct gap 3.41 eV, as in HSE06. That is also its band gap.", "The transition across r²SCAN+rVV10's least direct gap, at the zone-boundary point k = (0, 0, 0.5), is allowed: its Kane energy 2|p|²/m is 2.06 eV, as a mean over polarisations.", "Some polarisation reaches 1 per μm at 3.41 eV, and at 4.13 eV all of them do, a spread of 0.73 eV. The first polarisation lies at 40° from c and the last at 29° from a, 84° apart.", "Up to 10 eV, the mean ε₂, smoothed by 0.1 eV, has 5 peaks, of which the lowest in energy and the most prominent are 4.4 at 3.7 eV, 2.7 at 4.3 eV, 2.5 at 5.6 eV and 1.5 at 6.5 eV.", "The remaining notes are on the crystal's structure and ground state.", "Its volume ends 6% smaller than in the measured structure from which it began. The calculation leaves out thermal and zero-point expansion."]}, "run_times": {"this_property": ["HSE06 single point with band energies (72 atoms, 12 k-points, bands at 6 k-points): 43 s on 32 vCPUs (Intel Xeon).", "r²SCAN+rVV10 single point with independent-particle optics (72 atoms, 24 k-points, 12-point k-mesh for the optics, 302 bands, k·p interpolation between the k-points): 95 s on 16 vCPUs (Intel Xeon).", "r²SCAN+rVV10 single point with independent-particle optics (72 atoms, 24 k-points, 1 k-point for the optics, 105 empty bands): 83 s on 16 vCPUs (Intel Xeon).", "Together these used 70 vCPU-minutes."]}}